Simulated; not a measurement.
{"formula": "Ca3PtSn3", "space_group": "C2/m", "property": "relaxed structure and formation energy", "method": {"name": "r²SCAN", "program": "dft", "known_error": "On alloys and other crystals with few anions or none in our tests, it missed measured formation enthalpies by 0.05 eV per atom and volumes by 1.5% on average. Its competing phases and elements may have used any of our builds. Put on one zero, their energies agreed within 0.13 meV per atom in nine of ten, but about one magnetic run in fifty ended in another state."}, "notes": ["A learned potential took the relaxation's first steps, and DFT finished it. No distortion of lower symmetry was looked for, except any that an order of spins or orbitals brings, so the crystal may be unstable against one.", "The values with spin–orbit coupling rest on a further run, with no atom moved. All the others leave it out.", "The hull is built from a list of measured and predicted phases of these elements, in the same method. Most of those were relaxed by a learned potential and then loosely by DFT, which in a few left the potential's cell as it was.", "In our tests the cohesive energies of 22 transition metals missed by 0.4 eV per atom on average, and a compound carries its elements' errors in proportion.", "The states at the Fermi level are averaged over about 0.1 eV.", "A label such as Ca1 counts that element's sites, in the structure's order.", "The formation energy is relative to fcc Ca, fcc Pt and grey Sn.", "Our list of phases has no other structure of this formula, so none was compared.", "r²SCAN puts grey tin, the reference for Sn, about 0.1 eV per atom too far below white tin, the metal (against the real difference in Mehl et al., arXiv:2010.07168). So a metal's formation energy can be about 0.1 eV too high for each Sn atom, as our fit to measured intermetallics also finds, with a wide scatter. That changes its energy above the hull only where elemental Sn is a competing phase."], "values": {"formation_energy_eV_per_atom": -0.857, "energy_above_hull_meV_per_atom": 0, "cohesive_energy_eV_per_atom": 3.96, "band_gap_eV": 0.0, "states_at_fermi_level_per_eV_per_atom": 0.29, "unenhanced_sommerfeld_coefficient_mJ_per_K2_per_mol_of_atoms": 0.68, "density_g_per_cm3": 5.93, "volume_Å3_per_atom": 26.84, "magnetic_order": "none", "formation_energy_with_spin_orbit_eV_per_atom": -0.849, "band_gap_with_spin_orbit_eV": 0.0, "states_at_fermi_level_with_spin_orbit_per_eV_per_atom": 0.28, "dimensions_of_bonding": 3, "is_polar": false, "nearest_neighbours_Å": {"Pt–Sn": 2.68, "Sn–Sn": 2.9, "Ca–Pt": 3.19, "Ca–Sn": 3.19}, "neighbours": {"Ca1": "4 Pt (1 at 3.19, 2 at 3.36 and 1 at 3.53 Å), 7 Sn at 3.23 to 3.51 Å and 4 Ca (1 at 3.75, 1 at 3.79 and 2 at 4.01 Å)", "Ca2": "7 Sn at 3.19 to 3.36 Å and 2 Ca at 3.74 and 3.77 Å", "Ca3": "6 Sn at 3.23 to 3.32 Å, 2 Pt at 3.27 Å and 4 Ca (1 at 3.74, 1 at 3.75 and 2 at 4.01 Å)", "Pt": "4 Sn (2 at 2.68, 1 at 2.73 and 1 at 2.82 Å) and 6 Ca at 3.19 to 3.53 Å", "Sn1": "3 Pt (2 at 2.68 and 1 at 2.82 Å), 1 Sn at 3.12 Å and 6 Ca at 3.23 to 3.51 Å", "Sn2": "2 Sn at 2.90 and 2.91 Å and 7 Ca at 3.19 to 3.36 Å", "Sn3": "1 Pt at 2.73 Å, 1 Sn at 2.91 Å and 7 Ca at 3.23 to 3.32 Å"}, "lowest_mixture_of_other_formulas": [{"formula": "CaSn", "space_group": "Cmcm", "share_of_atoms": 0.571, "formation_energy_eV_per_atom": -0.75, "structure_is_from": "the Materials Project"}, {"formula": "CaPtSn", "space_group": "Pnma", "share_of_atoms": 0.429, "formation_energy_eV_per_atom": -1.0, "structure_is_from": "the Materials Project"}], "energy_above_that_mixture_meV_per_atom": 0}, "structure": {"cell": {"a": 11.208, "b": 4.667, "c": 15.228, "beta": 109.36}, "sites": [["Ca", "4i", 0.0285, 0, 0.3842], ["Ca", "4i", 0.097, 0, 0.9197], ["Ca", "4i", 0.2399, 0, 0.2378], ["Pt", "4i", 0.2533, 0, 0.61], ["Sn", "4i", 0.3524, 0, 0.4621], ["Sn", "4i", 0.3825, 0, 0.9222], ["Sn", "4i", 0.4681, 0, 0.7614]], "relaxed_in": "r²SCAN", "before_relaxation": {"source": "a calculated one from the Alexandria database", "space_group": "C2/m", "cell": {"a": 11.25, "b": 4.667, "c": 15.338, "beta": 109.12}, "sites": [["Ca", "4i", 0.0274, 0, 0.3837], ["Ca", "4i", 0.0971, 0, 0.9195], ["Ca", "4i", 0.2395, 0, 0.2384], ["Pt", "4i", 0.2545, 0, 0.6119], ["Sn", "4i", 0.3525, 0, 0.4629], ["Sn", "4i", 0.3819, 0, 0.9225], ["Sn", "4i", 0.4701, 0, 0.7622]]}}, "notes_on_the_results": {"notes": ["The relaxed crystal is itself among the listed phases, one from Alexandria.", "No moments survive from a start with parallel spins.", "Its electrons could fill whole bands, but these overlap the next by at least 1.47 eV."]}, "run_times": {"relaxation_and_ground_state": ["The learned potential PET-MAD, first guess at the structure, which DFT may not use (14 atoms): 12 s on 4 vCPUs (Intel Xeon).", "r²SCAN single point (14 atoms, 36 k-points, spin-polarised): 25 s on 4 vCPUs (AMD EPYC).", "r²SCAN single point, 3 runs (14 atoms): from 10 s (120 k-points, light settings) to 14 s (288 k-points) on 16 vCPUs (AMD EPYC), summing to 35 s.", "r²SCAN relaxation, 2 runs (14 atoms, 5 steps): 22 s (120 k-points) and 50 s (288 k-points) on 16 vCPUs (AMD EPYC).", "r²SCAN single point with band energies (14 atoms, 144 k-points, bands at 215 k-points): 37 s on 16 vCPUs (AMD EPYC).", "r²SCAN single point with density of states (14 atoms, 54 k-points, 432-point k-mesh for the density of states): 22 s on 16 vCPUs (AMD EPYC).", "r²SCAN+SOC single point with density of states (14 atoms, 54 k-points, 432-point k-mesh for the density of states): 70 s on 16 vCPUs (AMD EPYC).", "Together these used 65 vCPU-minutes."]}}